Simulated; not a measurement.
{"formula": "Ir2SnGe", "space_group": "P2_1/c", "property": "Mössbauer parameters", "of": {"nucleus": "119Sn"}, "method": {"name": "r²SCAN", "program": "dft", "known_error": "In our tests its isomer shifts missed 27 measured ones by 0.12 mm/s on average, and its splittings were typically a quarter off, and too large for tin(II)."}, "notes": ["The parameters are for atoms at rest. Velocities are for the γ ray of 23.87 keV. The splitting has the sign of eQVzz, for the excited level's tabulated quadrupole moment Q of −132 mb (Stone, IAEA, INDC(NDS)-0833, 2021).", "The isomer shift is against CaSnO₃ or SnO₂, from the density at the nucleus by a straight line that is fitted to the measured shifts of 27 sites. How well it ranks similar crystals hasn't been tested.", "Spin–orbit coupling is left out, which can move the gradients at and beside Ir and Sn. In our tests it moved some heavy elements' by next to nothing, and Bi's in Bi₂Se₃ by over half.", "Where the asymmetry is near 1, the signs and Vzz's axis say little."], "caution": "The crystal's structure or ground state is in some doubt; see the notes after the results.", "structure": {"cell": {"a": 7.376, "b": 6.571, "c": 5.679, "beta": 90.1}, "sites": [["Ir", "4e", 0.0969, 0.2158, 0.006], ["Ir", "4e", 0.3362, 0.7238, 0.4927], ["Sn", "4e", 0.3801, 0.098, 0.2841], ["Ge", "4e", 0.1199, 0.5572, 0.2025]], "relaxed_in": "r²SCAN", "starting_structure": "a guess, made by putting other elements into another crystal's structure, and relaxing or resizing it with learned potentials"}, "values": {"sites": {"Sn": {"isomer_shift_mm_per_s": 1.53, "quadrupole_splitting_mm_per_s": -0.88, "Vzz_1e21_V_per_m2": 9.36, "asymmetry": 0.94, "Vzz_axis": "at 86° to its shortest bond (to Ir)"}}}, "ground_state": {"method": "r²SCAN", "program": "dft", "energy_above_hull_meV_per_atom": 0, "magnetic_order": "none"}, "notes_on_the_results": {"notes": ["By Löwdin's projections, Sn's valence shell holds 1.39 s and 2.57 p electrons, of which the p orbital along the axis of Vzz holds 0.79 electrons, and the two across it 0.89 each on average. These counts move charge from anions to cations, so they compare only between sites with like neighbours, and to about 0.03 electron. In our tests an imbalance of under 0.2 electron followed the gradient poorly. In a few test crystals an s electron was worth about +3.6 mm/s of shift, and a p electron −0.4.", "The remaining notes are on the crystal's structure and ground state.", "Learned potentials relaxed some other structures of this formula and put them higher, and DFT didn't calculate them, so one may still be lower."]}, "run_times": {"this_property": ["r²SCAN single point with electric field gradients, 2 runs (16 atoms): 28 s (336 k-points) and 67 s (672 k-points) on 16 vCPUs (Intel Xeon).", "r²SCAN single point (16 atoms, 336 k-points): 21 s on 16 vCPUs (AMD EPYC).", "Together these used 31 vCPU-minutes."]}}